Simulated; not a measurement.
{"reaction": "TaCl4(NiPr2) → TaCl4 + NiPr2", "what": "Loss of NiPr2 from tetrachloro(diisopropylamido)tantalum as a radical, in the gas", "ligands": {"NiPr2": "diisopropylamido"}, "about": "Each species is calculated as one uncharged molecule in vacuum, in its lowest form found, whatever its form in a real solid, liquid or vapour. Molecules are chosen to fill series, and some have never been made.", "series": ["Loss of X from TaCl4X as a radical, in the gas"], "method": {"program": "The DFT code, in Gaussian basis sets, with all electrons and scalar relativity (X2C).", "structures": "Shapes, conformers and spins were searched with the learned potential OrbMol-v2. The lowest few of each spin were then relaxed in PBE0-D3(BJ), which also gave the harmonic vibrations. That used x2c-TZVPPall on C and H, and the energies' basis on other atoms.", "energies": "Single points on those structures, each with a search for lower electronic states, in x2c-TZVPPall (quadruple zeta from K on) with added diffuse functions, and with no counterpoise correction. Open shells are unrestricted, and so is a singlet where that lowers it. Each species has the spin that is lowest in ωB97M-V, which is the main method. ωB97M(2) is a double hybrid. Its second-order term can fail badly for a partly filled d shell, above all in the first row.", "CCSD(T)": "On restricted Hartree–Fock orbitals, in x2c-TZVPPall, plus MP2's change on going to x2c-QZVPPall with added diffuse functions. Hf to Hg instead have cc-pwCVTZ-PP and cc-pwCVQZ-PP, with core potentials. The valence is correlated, with any shells just under it, and the rest is frozen. It isn't extrapolated to a complete basis.", "thermal_terms": "An ideal gas at 1 bar, of rigid rotors with PBE0-D3(BJ)'s unscaled harmonic vibrations. The entropy of modes under about 100 cm⁻¹ is damped by Grimme's formula. Only one conformer counts, so entropies and free energies of floppy molecules are rough. All the methods share these terms, and the spin–orbit shift.", "charges_and_bond_orders": "Intrinsic charges and spin populations come from the DFT code's own form of intrinsic atomic orbitals, and bond orders are Wiberg–Mayer indices in similar orbitals.", "spin_orbit_coupling": "Its shift is that of self-consistent two-component PBE0, in a triple-zeta basis with spin–orbit core potentials on heavy atoms. A light degenerate radical has its first-order lowering instead, and a free F, Cl or Br atom has its hydride's shift plus that lowering (an atom's from the DFT code's built-in PBE atom)."}, "check_against_measurements": "This reaction counts as unchecked, as the check had too few cases like it. On 30 measured transition metals' bond enthalpies (nearly all to F, Cl or methyl, and none of them to Zr or Hf), ωB97M-V is off by a mean of 18 kJ/mol (4.8%), and passes the marks that were set beforehand.", "check_of_the_search": "Of 139 random reactions that were searched again, with 2.5 times the effort and other random starts, 0 of 263 species and 2 of 32 saddles came out over 4 kJ/mol lower. The largest fall in a barrier was 41 kJ/mol (13%). The reaction enthalpies moved by a mean of 0.1 kJ/mol (0.04%). That leaves out 1 whose repeat hadn't ended.", "products_less_reactants": {"enthalpy_at_298_K_kJ_per_mol": {"ωB97M-V": 297.2, "PBE0-D3(BJ)": 298.1, "r²SCAN-D4": 290.0, "ωB97M(2)": 321.9, "CCSD(T)": 318.6}, "agreement": "The 5 values agree on its sign. They span 32 kJ/mol, or 11% of ωB97M-V's.", "its_parts_kJ_per_mol": {"ωB97M-V electronic energy": 310.4, "spin–orbit shift": -2.5, "PBE0-D3(BJ) zero-point energy": -11.4, "heating to 298 K": 0.7}, "PBE0-D3(BJ)_entropy_at_298_K_J_per_mol_K": 201, "ωB97M-V_Gibbs_energy_at_1_bar_kJ_per_mol": {"298 K": 237, "500 K": 196, "700 K": 156}, "D3(BJ)_dispersion's_part_of_PBE0's_value_kJ_per_mol": 38.1}, "the_broken_bond_in_PBE0-D3(BJ)": {"ligand": "NiPr2", "distances_Å": {"Ta–N": 1.898}, "bond_order": 1.26, "relaxed_force_constant_N_per_m": 452, "ligand's_intrinsic_charge_e": 0.0, "ligand's_Bader_charge_e": -0.27, "electronic_energy_to_part_the_unrelaxed_fragments_kJ_per_mol": 444, "their_relaxation_afterwards_kJ_per_mol": {"the rest": -112, "the ligand": -21}}, "ceilings_on_the_rate": {"method": "A rough ceiling, as no path was searched: the equilibrium constant, times the rate at which the two products would rejoin if every collision of hard spheres 5 Å across did so, and at most kT/h. A barrier to rejoining, a change of spin or the need to line up makes the real rate lower, perhaps by powers of ten. It's the forward rate alone, in the high-pressure limit, so a small molecule at a reactor's pressure can be far slower, and a surface far faster. The rates aren't checked against measurements, and an error of 10 kJ/mol changes one 8-fold at 300 °C. The methods share their entropies, whose error can be tenfold too, and isn't in the spread.", "200 °C": {"log10_of_the_rate_per_s": {"ωB97M-V": -12.6, "PBE0-D3(BJ)": -12.7, "r²SCAN-D4": -11.8, "ωB97M(2)": -15.3, "CCSD(T)": -15.0}, "spread_across_methods_in_powers_of_ten": 3.5, "in_ωB97M-V": {"set_by": "the products' parting", "ΔH_kJ_per_mol": 295, "log10_of_the_prefactor_of_exp(−ΔH/RT)_per_s": 20.0}}, "300 °C": {"log10_of_the_rate_per_s": {"ωB97M-V": -6.9, "PBE0-D3(BJ)": -7.0, "r²SCAN-D4": -6.2, "ωB97M(2)": -9.2, "CCSD(T)": -8.9}, "spread_across_methods_in_powers_of_ten": 2.9, "in_ωB97M-V": {"set_by": "the products' parting", "ΔH_kJ_per_mol": 294, "log10_of_the_prefactor_of_exp(−ΔH/RT)_per_s": 19.9}}, "400 °C": {"log10_of_the_rate_per_s": {"ωB97M-V": -2.9, "PBE0-D3(BJ)": -3.0, "r²SCAN-D4": -2.4, "ωB97M(2)": -4.8, "CCSD(T)": -4.6}, "spread_across_methods_in_powers_of_ten": 2.5, "in_ωB97M-V": {"set_by": "the products' parting", "ΔH_kJ_per_mol": 293, "log10_of_the_prefactor_of_exp(−ΔH/RT)_per_s": 19.8}}}, "species": [{"species": "TaCl4(NiPr2)", "name": "tetrachloro(diisopropylamido)tantalum", "formula": "C6H14Cl4NTa", "spin": "singlet", "starts_relaxed": {"by the learned potential": 32, "by DFT, until clearly higher": 2}, "in_PBE0-D3(BJ)": {"bonds_to_the_centre": [{"ligand": "Cl", "count": 2, "distances_Å": {"Ta–Cl": 2.354}, "bond_order": 0.82, "relaxed_force_constant_N_per_m": 190, "ligand's_intrinsic_charge_e": -0.39}, {"ligand": "Cl", "count": 1, "distances_Å": {"Ta–Cl": 2.286}, "bond_order": 1.04, "relaxed_force_constant_N_per_m": 223, "ligand's_intrinsic_charge_e": -0.27}, {"ligand": "Cl", "count": 1, "distances_Å": {"Ta–Cl": 2.317}, "bond_order": 0.95, "relaxed_force_constant_N_per_m": 205, "ligand's_intrinsic_charge_e": -0.32}, {"ligand": "NiPr2", "count": 1, "distances_Å": {"Ta–N": 1.898}, "bond_order": 1.26, "relaxed_force_constant_N_per_m": 452, "ligand's_intrinsic_charge_e": 0.0}], "angles_degrees": {"Cl–Ta–Cl": [87, 88, 89, 129, 169], "Cl–Ta–N": [95, 96, 112, 118]}, "centre's_charge_e": {"intrinsic": 1.35, "Bader": 2.61}, "dipole_moment_D": 5.37, "highest_filled_level_eV": -7.6, "orbital_gap_eV": 4.73, "zero_point_energy_kJ_per_mol": 526.6, "entropy_at_298_K_J_per_mol_K": 571, "strongest_harmonic_infrared_bands_[cm⁻¹,km/mol]": [[344, 149], [393, 70], [1202, 64], [3058, 42], [3137, 61]], "atoms_Å": "Ta 0.000 0.000 0.000; Cl 1.961 1.247 0.377; Cl 0.433 0.089 -2.242; Cl -1.092 1.533 1.352; Cl -2.125 -0.859 -0.520; C 2.065 -1.577 2.845; C 0.663 -1.472 2.269; C -0.325 -2.444 2.894; N 0.665 -1.590 0.796; C 1.202 -2.831 0.216; C 2.542 -2.580 -0.459; C 0.207 -3.488 -0.724; H 2.484 -2.574 2.693; H 2.727 -0.841 2.388; H 2.032 -1.391 3.919; H 0.305 -0.457 2.500; H -0.370 -2.284 3.972; H -0.023 -3.480 2.725; H -1.323 -2.302 2.478; H 1.363 -3.508 1.059; H 2.421 -1.928 -1.326; H 3.249 -2.108 0.223; H 2.966 -3.525 -0.802; H -0.752 -3.655 -0.234; H 0.030 -2.872 -1.607; H 0.603 -4.449 -1.058"}}, {"species": "TaCl4", "name": "tantalum tetrachloride", "formula": "Cl4Ta", "spin": "doublet", "⟨S²⟩_in_ωB97M-V": 0.752, "starts_relaxed": {"by the learned potential": 16, "by DFT, until clearly higher": 5}, "in_PBE0-D3(BJ)": {"bonds_to_the_centre": [{"ligand": "Cl", "count": 4, "distances_Å": {"Ta–Cl": 2.266}, "bond_order": 1.06, "relaxed_force_constant_N_per_m": 278, "ligand's_intrinsic_charge_e": -0.29}], "angles_degrees": {"Cl–Ta–Cl": [103, 124]}, "centre's_charge_e": {"intrinsic": 1.15, "Bader": 2.23}, "centre's_intrinsic_spin_population": 0.91, "dipole_moment_D": 0.0, "highest_filled_level_eV": -5.84, "orbital_gap_eV": 2.72, "zero_point_energy_kJ_per_mol": 12.6, "entropy_at_298_K_J_per_mol_K": 382, "strongest_harmonic_infrared_bands_[cm⁻¹,km/mol]": [[107, 7], [392, 58], [406, 204]], "atoms_Å": "Ta 0.000 0.000 0.000; Cl 0.661 -1.938 -0.971; Cl 1.082 1.975 -0.246; Cl 0.254 -0.437 2.209; Cl -1.998 0.399 -0.992"}}, {"species": "NiPr2", "name": "diisopropylaminyl radical", "formula": "C6H14N", "smiles": "CC(C)[N]C(C)C", "spin": "doublet", "⟨S²⟩_in_ωB97M-V": 0.754}], "run_times": ["search over shapes, conformers and spins, with the learned potential OrbMol-v2, 3 runs (5 to 26 atoms): 55 to 373 s each on 4 vCPUs (AMD EPYC, Intel Xeon).", "PBE0-D3(BJ) relaxations and vibrations, in the DFT code (26 atoms): 595 s on 16 vCPUs (AMD EPYC).", "single points in four functionals, with PBE0's charges and bond orders, in the DFT code (26 atoms): 229 s on 16 vCPUs (AMD EPYC).", "PBE0-D3(BJ) relaxations and vibrations, in the DFT code (5 atoms): 1,761 s on 4 vCPUs (AMD EPYC).", "single points in four functionals, with PBE0's charges and bond orders, in the DFT code (5 atoms): 140 s on 4 vCPUs (AMD EPYC).", "PBE0-D3(BJ) relaxations and vibrations, in the DFT code (21 atoms): 71 s on 8 vCPUs (AMD EPYC).", "single points in four functionals, with PBE0's charges and bond orders, in the DFT code (21 atoms): 65 s on 8 vCPUs (AMD EPYC).", "PBE0 single points without and with spin–orbit coupling, in the DFT code, 2 runs (21 to 26 atoms): 73 to 93 s each on 8 vCPUs (AMD EPYC).", "CCSD(T) in a triple-zeta basis, and MP2 in a quadruple-zeta one, in the DFT code (26 atoms): 81 s on one H100.", "PBE0 single points without and with spin–orbit coupling, in the DFT code (5 atoms): 47 s on 4 vCPUs (AMD EPYC).", "CCSD(T) in a triple-zeta basis, and MP2 in a quadruple-zeta one, in the DFT code (5 atoms): 214 s on 16 vCPUs (AMD EPYC).", "CCSD(T) in a triple-zeta basis, and MP2 in a quadruple-zeta one, in the DFT code, in which at least one calculation stopped for want of memory (21 atoms): 104 s on 16 vCPUs (AMD EPYC).", "CCSD(T) in a triple-zeta basis, and MP2 in a quadruple-zeta one, in the DFT code (21 atoms): 586 s on 32 vCPUs (AMD EPYC).", "PBE0-D3(BJ) single points of the two unrelaxed fragments, in the DFT code (5 atoms): 19 s on 8 vCPUs (AMD EPYC)."]}